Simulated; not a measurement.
{"formula": "SrRuO3", "space_group": "C2/c", "property": "electric field gradients and quadrupole couplings", "method": {"name": "r²SCAN", "program": "dft", "known_error": "In our tests on 74 crystals, none a known magnet or with a U, 83 quadrupole couplings lay typically 10% from the measured ones, but small ones can be far off, and in four salts with nearly degenerate d orbitals Fe's Mössbauer splittings were mostly 1.6 to 3 times too large."}, "notes": ["The gradients are for atoms at rest. Vzz is the tensor's principal value of largest size. A coupling is the size of eQVzz/h, for the isotope's tabulated quadrupole moment Q (Stone, IAEA, INDC(NDS)-0833, 2021). A site's number counts its element's sites in the structure's order.", "The gradients are those of the magnetic state, whose order, uneven filling of the orbitals or slight distortion can give a site a gradient or an asymmetry that the structure's symmetry forbids. Where it makes a site's atoms differ, the largest is given. An NQR line leaves out the hyperfine field of that order, which would split it.", "The remaining notes are on the crystal's structure and ground state.", "Without a U, r²SCAN can turn an insulating oxide or halide with moments into a metal.", "r²SCAN can give a metal moments that are too large, or that the real one lacks, and can choose the wrong order."], "caution": "Some of these results are doubtful; see the notes after them.", "values": {"sites": {"Sr": {"Vzz_1e21_V_per_m2": 4.63, "asymmetry": 0.9, "isotope": "87Sr", "quadrupole_coupling_size_MHz": 34.1, "highest_NQR_line_MHz": 5.3}, "Ru1": {"Vzz_1e21_V_per_m2": -5.09, "asymmetry": 0.58, "isotope": "101Ru", "quadrupole_coupling_size_MHz": 56.6, "highest_NQR_line_MHz": 16.0}, "Ru2": {"Vzz_1e21_V_per_m2": -9.98, "asymmetry": 0.34, "isotope": "101Ru", "quadrupole_coupling_size_MHz": 111, "highest_NQR_line_MHz": 32.6}, "O1": {"Vzz_1e21_V_per_m2": 5.33, "asymmetry": 0.72, "Vzz_axis": "at 46° to its shortest bond (to Ru)", "isotope": "17O", "quadrupole_coupling_size_MHz": 3.3, "highest_NQR_line_MHz": 0.914}, "O2": {"Vzz_1e21_V_per_m2": -3.14, "asymmetry": 0.15, "Vzz_axis": "at 55° to its shortest bond (to Ru)", "isotope": "17O", "quadrupole_coupling_size_MHz": 1.94, "highest_NQR_line_MHz": 0.58}, "O3": {"Vzz_1e21_V_per_m2": 7.43, "asymmetry": 0.18, "Vzz_axis": "towards a neighbouring Ru", "isotope": "17O", "quadrupole_coupling_size_MHz": 4.6, "highest_NQR_line_MHz": 1.37}}}, "structure": {"cell": {"a": 10.665, "b": 10.001, "c": 5.238, "beta": 94.34}, "sites": [["Sr", "8f", 0.207, 0.1099, 0.294], ["Ru", "4e", 0, 0.4297, 0.25], ["Ru", "4e", 0, 0.7496, 0.25], ["O", "8f", 0.0962, 0.2943, 0.4502], ["O", "8f", 0.0999, 0.418, 0.9301], ["O", "8f", 0.1277, 0.1229, 0.8416]], "relaxed_in": "r²SCAN", "starting_structure": "a calculated one from the Alexandria database"}, "ground_state": {"method": "r²SCAN", "program": "dft", "energy_above_hull_meV_per_atom": 134, "magnetic_order": "ferrimagnetic", "kind_of_order_is_decided_in_this_method": false}, "notes_on_the_results": {"notes": ["By Löwdin's projections, O1's p orbital along the axis of Vzz holds 1.55 electrons, and the two across it 1.67 each on average; O2's p orbital along the axis of Vzz holds 1.69 electrons, and the two across it 1.62 each on average; O3's p orbital along the axis of Vzz holds 1.50 electrons, and the two across it 1.70 each on average. These counts move charge from anions to cations, so they compare only between sites with like neighbours, and to about 0.03 electron. In our tests such counts followed large changes of a gradient, but not always those of about 10%.", "At Sr, Ru1 and Ru2, a coarser mesh of k-points may change the gradient by up to a quarter, or by 0.04 × 10²¹ V/m² where it is small.", "Where the asymmetry is near 1, Vzz's sign and axis say little.", "The remaining notes are on the crystal's structure and ground state.", "The crystal lies 134 meV per atom above another structure of this formula, one from the Materials Project in space group Pnma.", "The magnetic order is undecided, since the lowest states are too close to rank with confidence.", "Against the structure on which the magnetic orders were first compared, the lowest one's relaxation strains the crystal by up to 1.4% and shifts atoms by up to 0.12 Å.", "The ground state leaves out spin–orbit coupling, which is strong on Ru, and can change or remove the moments, and with them the order and any gap."]}, "run_times": {"this_property": ["r²SCAN single point with electric field gradients, 2 runs (20 atoms, spin-polarised): 98 s (350 k-points) and 2.1 min (700 k-points) on 16 vCPUs (AMD EPYC).", "r²SCAN single point (20 atoms, 360 k-points, spin-polarised): 88 s on 16 vCPUs (AMD EPYC).", "Together these used 83 vCPU-minutes."]}}